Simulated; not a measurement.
{"formula": "LaYTe2", "space_group": "R3m", "property": "band gap", "method": {"name": "HSE06, without phonons or spin–orbit coupling, but for the values that name the coupling", "program": "dft", "known_error": "In our tests HSE06 closed several narrow gaps, of up to 0.3 eV, and an optical one of 0.75 eV. A zero can also be false where the real crystal has a lower symmetry."}, "notes": ["The calculation keeps the crystal's symmetry, so it could miss a gap that needs orbitals or charges to order, or atoms to pair."], "values": {"band_gap_eV": 0.0, "band_gap_with_spin_orbit_eV": 0.0}, "structure": {"cell": {"a": 4.331, "c": 23.245}, "sites": [["La", "3a", 0, 0, 0], ["Y", "3a", 0, 0, 0.1745], ["Te", "3a", 0, 0, 0.5808], ["Te", "3a", 0, 0, 0.7599]], "relaxed_in": "r²SCAN+rVV10", "starting_structure": "a calculated one from the Alexandria database"}, "ground_state": {"method": "r²SCAN+rVV10", "program": "dft", "energy_above_hull_meV_per_atom": 14, "band_gap_eV": 0.0, "band_gap_with_spin_orbit_eV": 0.0, "magnetic_order": "none"}, "notes_on_the_results": {"notes": ["When HSE06 is made self-consistent with spin–orbit coupling, there is still no gap."]}, "run_times": {"this_property": ["HSE06 single point with band energies (4 atoms, 196 k-points, bands at 7 k-points): 35 s on 16 vCPUs (AMD EPYC).", "r²SCAN+SOC single point with band energies (4 atoms, 256 k-points, with a search for the band edges over many further k-points): 11 s on 16 vCPUs (AMD EPYC).", "HSE06+SOC single point with band energies (4 atoms, 196 k-points, bands at 2 k-points): 4.3 min on 16 vCPUs (AMD EPYC).", "r²SCAN single point, 2 runs (4 atoms): 6 s (81 k-points) and 27 s (2,025 k-points) on 4 vCPUs (AMD EPYC).", "r²SCAN single point with band energies (4 atoms, 392 k-points, bands at 180 k-points): 22 s on 4 vCPUs (AMD EPYC).", "Together these used 84 vCPU-minutes."]}}